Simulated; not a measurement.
{"formula": "C17H12Cl2N2O2Pb", "space_group": "P-1", "property": "effective masses", "method": {"name": "r²SCAN+rVV10 without spin–orbit coupling or phonons, as the bare bands' conductivity masses, averaged over each edge's carriers at 300 K", "program": "The DFT code and BoltzTraP2 26.3.1"}, "notes": ["A carrier's mass is the harmonic mean over directions.", "The distance to the next band is the least at one k-point, among the states within 0.1 eV of the edge.", "A density-of-states mass gives the effective density of states at 300 K, and can lie under the conductivity mass where a band isn't parabolic.", "Spin–orbit coupling on its heavy atoms can change the masses markedly.", "Values are capped at 50 mₑ. A heavier mass is only rough, and the interpolation's noise can make it far too light.", "Coordinates of k are in the reciprocal axes of the conventional cell.", "The remaining notes are on the crystal's structure and ground state.", "The gap in r²SCAN+rVV10 is typically 20 to 30% too narrow, by our tests."], "caution": "Some of these results are doubtful; see the notes after them.", "values": {"electron_mass_mₑ": 11, "electron_masses_by_direction_mₑ": {"at 2° from a": 6.2, "along c": 10, "normal to the ac plane": "over 50"}, "electron_density_of_states_mass_mₑ": 7.2, "effective_density_of_conduction_states_at_300_K_per_cm3": 4.9e+20, "conduction_bottom_at": "zone-boundary point k = (0.5, 0, 0)", "distance_to_the_next_conduction_band_eV": 0.05, "hole_mass_mₑ": 7.5, "hole_masses_by_direction_mₑ": {"at 8° from the normal to the bc plane": 3.4, "at 7° from c": 14, "at 6° from b": 30}, "hole_density_of_states_mass_mₑ": 5.6, "effective_density_of_valence_states_at_300_K_per_cm3": 3.3e+20, "valence_top_at": "zone-boundary point k = (0.5, 0, −0.5)", "distance_to_the_next_valence_band_eV": 0.12}, "structure": {"cell": {"a": 8.143, "b": 9.481, "c": 10.772, "alpha": 96.2, "beta": 90.82, "gamma": 93.34}, "sites": [["N", "2i", 0.0831, 0.2263, 0.3364], ["N", "2i", 0.2801, 0.1698, 0.5304], ["H", "2i", 0.0235, 0.63, 0.7643], ["H", "2i", 0.0605, 0.8701, 0.272], ["H", "2i", 0.1051, 0.0702, 0.9058], ["H", "2i", 0.1496, 0.8135, 0.9263], ["H", "2i", 0.1373, 0.4594, 0.0411], ["H", "2i", 0.1663, 0.8306, 0.4247], ["H", "2i", 0.2346, 0.6647, 0.1917], ["H", "2i", 0.259, 0.4285, 0.8305], ["H", "2i", 0.3441, 0.7874, 0.602], ["H", "2i", 0.4532, 0.8362, 0.1295], ["H", "2i", 0.4262, 0.2396, 0.684], ["H", "2i", 0.4764, 0.992, 0.7363], ["Pb", "2i", 0.2501, 0.4168, 0.4774], ["C", "2i", 0.0069, 0.7422, 0.7603], ["C", "2i", 0.0423, 0.9803, 0.2613], ["C", "2i", 0.0515, 0.9863, 0.8385], ["C", "2i", 0.0769, 0.8448, 0.8501], ["C", "2i", 0.1086, 0.0896, 0.3482], ["C", "2i", 0.2083, 0.0592, 0.4566], ["C", "2i", 0.2318, 0.5354, 1.015], ["C", "2i", 0.2274, 0.9199, 0.4817], ["C", "2i", 0.2862, 0.6506, 0.0993], ["C", "2i", 0.3004, 0.5172, 0.8977], ["C", "2i", 0.3246, 0.8948, 0.5824], ["C", "2i", 0.3722, 0.1454, 0.6287], ["C", "2i", 0.4085, 0.7462, 0.0653], ["C", "2i", 0.3989, 0.0093, 0.6574], ["C", "2i", 0.4233, 0.6124, 0.8604], ["C", "2i", 0.4766, 0.7273, 0.9475], ["C", "2i", 0.5127, 0.4158, 0.2697], ["O", "2i", 0.4344, 0.3155, 0.3157], ["O", "2i", 0.4573, 0.462, 0.6727], ["Cl", "2i", 0.0132, 0.6086, 0.3505], ["Cl", "2i", 0.3646, 0.1496, 0.0802]], "relaxed_in": "r²SCAN+rVV10", "starting_structure": "a measured one from the Crystallography Open Database"}, "ground_state": {"method": "r²SCAN+rVV10", "program": "dft", "energy_above_hull_meV_per_atom": 235, "magnetic_order": "none"}, "notes_on_the_results": {"notes": ["Electrons, whose edge lies at the zone-boundary point k = (0.5, 0, 0): 6.24 mₑ at 2° from a, 10.0 along c and 190 normal to the ac plane, with a harmonic mean of 11.3. Their density-of-states mass, with all bands and valleys, is 7.24 mₑ. At the edge's own wavevector, the next band lies 0.17 eV higher. Among the states within 0.1 eV of the edge, that vertical distance falls to about 0.05 eV."], "on_the_method": {"known_error": "We have no test on bands as narrow as its electrons' and holes', whose masses depend strongly on the functional, and whose real carriers often hop as small polarons."}}, "run_times": {"this_property": ["r²SCAN+rVV10 single point with band energies, 4 runs (72 atoms, 12 k-points): from 22 s (bands at 37 k-points) to 1.9 min (bands at 320 k-points) on 16 vCPUs, summing to 5.2 min.", "BoltzTraP2, band interpolation and Boltzmann transport (72 atoms, 5 bands, 275 irreducible k-points): 2 s on 4 vCPUs (AMD EPYC).", "Together these used 84 vCPU-minutes."]}}